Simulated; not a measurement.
{"formula": "AgIn4SbSe8", "space_group": "R3m", "property": "Mössbauer parameters", "of": {"nucleus": "121Sb"}, "method": {"name": "r²SCAN+rVV10", "program": "dft", "known_error": "In our tests its isomer shifts missed 16 measured ones by 0.5 mm/s on average, and its quadrupole couplings missed 83 measured ones of various elements, three of them Sb's, by 10% in the median."}, "notes": ["The parameters are for atoms at rest. Velocities are for the γ ray of 37.13 keV. The coupling is eQVzz, for the ground level's tabulated quadrupole moment Q of −543 mb (Stone, IAEA, INDC(NDS)-0833, 2021).", "The isomer shift is against InSb, from the density at the nucleus by a straight line that is fitted to the measured shifts of 16 sites. In our tests that line put InSb itself at +0.47 mm/s, and not at zero. How well it ranks similar crystals hasn't been tested.", "Spin–orbit coupling is left out, which can move the gradients at and beside In and Sb. In our tests it moved some heavy elements' by next to nothing, and Bi's in Bi₂Se₃ by over half.", "The remaining notes are on the crystal's structure and ground state.", "r²SCAN+rVV10 puts Cu's and Ag's filled d levels too high, so such a compound's gap is typically 0.6 to 1.1 eV too narrow, and can close."], "values": {"sites": {"Sb": {"isomer_shift_mm_per_s": -7.97, "quadrupole_coupling_mm_per_s": 1.98, "Vzz_1e21_V_per_m2": -4.51, "asymmetry": 0, "Vzz_axis": "along c"}}}, "structure": {"cell": {"a": 8.111, "c": 19.74}, "sites": [["Ag", "3a", 0, 0, 0], ["In", "3a", 0, 0, 0.2484], ["In", "9b", 0.1738, 0.8262, 0.4584], ["Sb", "3a", 0, 0, 0.6333], ["Se", "3a", 0, 0, 0.3844], ["Se", "3a", 0, 0, 0.8687], ["Se", "9b", 0.1594, 0.8406, 0.7139], ["Se", "9b", 0.1739, 0.8261, 0.2025]], "relaxed_in": "r²SCAN+rVV10", "starting_structure": "a calculated one from the Alexandria database"}, "ground_state": {"method": "r²SCAN+rVV10", "program": "dft", "energy_above_hull_meV_per_atom": 25, "magnetic_order": "none"}, "notes_on_the_results": {"notes": ["By Löwdin's projections, Sb's valence shell holds 1.93 s and 2.40 p electrons, of which the p orbital along the axis of Vzz holds 0.82 electrons, and the two across it 0.79 each on average. These counts move charge from anions to cations, so they compare only between sites with like neighbours, and to about 0.03 electron. In our tests an imbalance of under 0.2 electron followed the gradient poorly. In a few test crystals an s electron was worth about −19 mm/s of shift, and a p electron +1."]}, "run_times": {"this_property": ["r²SCAN+rVV10 single point with electric field gradients, 2 runs (14 atoms): 25 s (6×6×6 k-mesh) and 28 s (8×8×8 k-mesh) on 16 vCPUs (AMD EPYC).", "r²SCAN+rVV10 single point (14 atoms, 6×6×6 k-mesh): 33 s on 16 vCPUs (AMD EPYC).", "Together these used 23 vCPU-minutes."]}}